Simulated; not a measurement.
{"formula": "Ag2BeSnS4", "space_group": "I-42m", "property": "Raman spectrum", "method": {"name": "harmonic modes at Γ, from force constants, Born charges and Raman tensors by perturbation theory in r²SCAN, with Placzek's formula for a powder's areas at 532 nm and 300 K, off resonance", "program": "The DFT code, with our own scripts for the modes, their symmetries and their areas", "known_error": "In our tests on 40 insulators, half of 110 measured Raman lines were met within 1.4%, and nine in ten within 7%; the line of largest area was the one that is measured strongest in 8 of 10 crystals (whose spectra we took from memory), and no efficiency was set against a measured one."}, "notes": ["Strongest means of largest area. Widths aren't calculated, and a narrow line may stand taller.", "Only a few kinds of bond are examined in naming a mode's motion, so it may also stretch others.", "Stability away from Γ wasn't calculated.", "The values leave out spin–orbit coupling.", "The remaining notes are on the crystal's structure and ground state.", "r²SCAN puts Cu's and Ag's filled d levels too high, so such a compound's gap is typically 0.6 to 1.1 eV too narrow, and can close."], "caution": "Some of these results are doubtful; see the notes after them.", "structure": {"cell": {"a": 5.25, "c": 12.269}, "sites": [["Ag", "4d", 0, 0.5, 0.25], ["Be", "2a", 0, 0, 0], ["Sn", "2b", 0, 0, 0.5], ["S", "8i", 0.2258, 0.2258, 0.108]], "relaxed_in": "r²SCAN", "starting_structure": "a calculated one, made by putting other elements into a structure from the Materials Project or the Crystallography Open Database and relaxing it with the learned potential PET-OMat"}, "values": {"lines_allowed_by_symmetry": 14, "strongest_line_cm-1": 327, "strongest_line_percent_of_area": 58, "strongest_line_efficiency_1e-9_per_cm_per_sr": 14000, "total_efficiency_1e-9_per_cm_per_sr": 24000, "lines": [{"frequency_cm-1": 50, "symmetry": "E", "area_percent_of_strongest": null, "kinetic_energy_and_motion": "Ag 63%, Sn 27%"}, {"frequency_cm-1": 54, "symmetry": "E", "area_percent_of_strongest": 11, "kinetic_energy_and_motion": "Ag 79%"}, {"frequency_cm-1": 67, "symmetry": "B1", "area_percent_of_strongest": "<1", "kinetic_energy_and_motion": "Ag 90%"}, {"frequency_cm-1": 118, "symmetry": "B2", "area_percent_of_strongest": 10, "kinetic_energy_and_motion": "Sn 57%, Ag 25%"}, {"frequency_cm-1": 179, "symmetry": "E", "area_percent_of_strongest": 20, "kinetic_energy_and_motion": "S 78%; stretches Ag–S"}, {"frequency_cm-1": 186, "symmetry": "B2", "area_percent_of_strongest": 11, "kinetic_energy_and_motion": "S 60%, Ag 29%; stretches Ag–S"}, {"frequency_cm-1": 241, "symmetry": "E", "area_percent_of_strongest": "<1", "kinetic_energy_and_motion": "S 87%; bends BeS₄ groups"}, {"frequency_cm-1": 286, "symmetry": "B1", "area_percent_of_strongest": "<1", "kinetic_energy_and_motion": "S 90%; bends BeS₄ groups"}, {"frequency_cm-1": 311, "symmetry": "A1", "area_percent_of_strongest": 3, "kinetic_energy_and_motion": "S 100%; stretches Be–S symmetrically"}, {"frequency_cm-1": 322, "symmetry": "E", "area_percent_of_strongest": 6, "kinetic_energy_and_motion": "S 79%, Sn 21%; turns BeS₄ groups"}, {"frequency_cm-1": 327, "symmetry": "A1", "area_percent_of_strongest": 100, "kinetic_energy_and_motion": "S 100%; bends BeS₄ groups"}, {"frequency_cm-1": 336, "symmetry": "B2", "area_percent_of_strongest": 7, "kinetic_energy_and_motion": "S 84%, Sn 15%; bends BeS₄ groups"}, {"frequency_cm-1": 447, "symmetry": "E", "area_percent_of_strongest": "<1", "kinetic_energy_and_motion": "Be 90%; stretches Be–S antisymmetrically"}, {"frequency_cm-1": 540, "symmetry": "B2", "area_percent_of_strongest": "<1", "kinetic_energy_and_motion": "Be 83%; stretches Be–S antisymmetrically"}], "optical_modes_by_where_symmetry_allows_them": {"Raman": "2A1 + 2B1", "Raman and infrared": "4B2 + 6E", "neither Raman nor infrared": "A2"}, "mean_electronic_permittivity": 6.65}, "ground_state": {"method": "r²SCAN", "program": "dft", "energy_above_hull_meV_per_atom": 36, "magnetic_order": "none"}, "notes_on_the_results": {"notes": ["Its lines under 50 cm⁻¹ aren't counted among the strongest, in the shares or in the efficiencies. They lie close to the laser's own line, and their areas go nearly as the inverse square of an unsure frequency. As calculated, and in percent of the strongest line above 50 cm⁻¹, the area is 6 at 50 cm⁻¹.", "In the vibration at 327 cm⁻¹, with the largest move of an atom taken as 0.1 Å, the first-order changes of length include +0.10 Å for Sn–S (2.43 Å long) and −0.04 Å for Ag–S (2.55 Å long).", "With a least direct gap of only 0.79 eV in r²SCAN, the Raman strengths are rough, and in our test a gap of 1.2 eV gave ZnO the wrong strongest line. They grow fast as a gap narrows, so any error in the gap shows in them, and a laser of 2.33 eV that is near the real gap, or above it, gives other strengths, by resonance.", "Polar modes are given at their transverse frequencies, with only the Raman area that is scattered within about 15 cm⁻¹ of those. Their longitudinal and oblique waves scatter at other frequencies, up to 557 cm⁻¹, and are left out of the lines, the total and the shares."]}, "run_times": {"this_property": ["r²SCAN DFPT Γ-point phonons, permittivity and Born charges with their ground state (8 atoms, 243 k-points, further k-points of its own for the field's response): 3.4 min on 4 vCPUs (Intel Xeon 6975P-C).", "r²SCAN DFPT Raman tensors and χ⁽²⁾ with their ground state (8 atoms, 5×5×5 k-mesh, 10×10×10 k-mesh for the density and further k-points of its own for the field's response): 5.4 min on 16 vCPUs (AMD EPYC).", "Together these used 1.7 vCPU-hours."]}}